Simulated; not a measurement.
{"property": "core-level binding energies and their shifts (XPS)", "surface": "hydroxylated monoclinic ZrO₂(-111), with 4.5 bridging OH per nm²", "species": "Hf(NMe2)4 (tetrakis(dimethylamido)hafnium), adsorbed whole. Its Hf is bonded to 2 O of the surface; 2 of its N are each bonded to 1 Zr of the surface. It accepts 1 hydrogen bond. Within the slab 1 Zr–O bond opened.", "structure_from": "r²SCAN+rVV10 in our DFT code relaxed it, after a search with a learned potential. It's the lowest structure found in which the adsorbate stays whole, and its reactions, which may lead lower, weren't searched for. In that functional it lies at -2.99 eV from the clean slab and the free adsorbate.", "series": ["Core levels after adsorption of compounds of Hf on hydroxylated monoclinic ZrO₂(-111), with 4.5 bridging OH per nm², changing the ligands", "Core levels after adsorption of the compounds M(NMe2)4 on hydroxylated monoclinic ZrO₂(-111), with 4.5 bridging OH per nm², changing the central atom M", "Core levels after adsorption of Hf(NMe2)4 on hydroxylated crystalline oxides, changing the oxide", "Core levels after adsorption of Hf(NMe2)4 on monoclinic ZrO₂(-111), changing how the surface is ended"], "slab": "The slab was cut from the bulk crystal, with 3 trilayers, of which the lowest is held. Water was split on it, at places that were sought with the learned potential PET-MAD and ranked in r²SCAN+rVV10. Its back has the same ending, which is held too. Here its cell has 36 H, 78 O, 36 Zr, Hf, 8 C and 4 N in all, on 1.33 nm², which makes 0.75 of the added species per nm². Every OH bridges two Zr, whereas half of those on the like face of HfO₂ are terminal, so the two differ in their sites as well as their cation.", "definition": "A binding energy is the energy that takes one electron out of that atom's core shell, with the other electrons relaxed and the nuclei held, as in the main line of an X-ray photoelectron spectrum (XPS). It counts from the clean face's vacuum level, with the substrate's own lines held where they are on the clean face, as spectra are aligned in practice. A measured spectrum counts from the sample's Fermi level, and so lies several eV lower, so it's the distances between the lines here, the substrate's included, that compare with one. A shift is this line less the other, so that a positive one is a higher binding energy. Its initial-state part is the change in the depth of the shell's Kohn–Sham level without a hole, and its final-state part is the rest, which is negative where the hole is better screened. Satellites, multiplets and vibrations are left out.", "method": "Plane-wave PAW DFT in VASP 6.6.1, in r²SCAN, HSE06 and PBEsol, all on that one structure, with a cutoff of 450 eV, real-space projectors, Gaussian smearing of 0.05 eV, the Γ point, and the Coulomb kernel cut off across the vacuum. The PAW files are H, O, Zr_sv, Hf_sv_GW, C and N_GW. Each energy is the difference of two self-consistent total energies, with and without the hole (ΔSCF). The hole is spherical and has no spin, and the rest of the core is frozen. The runs have no spin. The electron leaves the slab. Our own classical correction turns the thin slab, with a hole in every cell, into a thick solid with one hole. It treats the hole as a charge in a layered dielectric (after Komsa and Pasquarello, Phys. Rev. Lett. 110, 095505, 2013), whose permittivity is the slab's own answer to a field in r²SCAN. With a hole the bands' fillings are held, with few or no empty bands, so VASP's warnings of too few bands and of their order are expected. The energy is minimised until a step gains under 3 meV, or for at most 16 steps (twice, if those still gain over 30), in PBEsol from the ground state's orbitals, and then in each other functional from the last one's. That aims at the state which grows out of the ground state, though where the hole pulls an empty level down, electrons can drift into it. Charges are Bader's, from critic2, and count the hole's own. They're only a rough guide to a shift, since a hole makes its atom's basin swell, and the border between two atoms of one element moves easily. So a species' gain of Bader electrons overstates what the hole draws from the slab, most of all where its atom is bonded to the surface. A bond here is a distance within about 0.4 Å of the sum of two covalent radii.", "scale": "The calculation gives only differences, so each functional is made to match one measured line of each element, which no shift depends on: Hf 4f7/2 at 14.2 eV from the Fermi level in hafnium (as given by the X-Ray Data Booklet), with HSE06 made to match r²SCAN on HfCl4 gas instead; N 1s at 405.52 eV in NH3 gas (as given by Jana and Herbert, 2023); C 1s at 290.84 eV in CH4 gas (as given by Wang and Chong, 2025); Zr 3d5/2 at 178.8 eV from the Fermi level in zirconium (as given by the X-Ray Data Booklet), with HSE06 made to match r²SCAN on ZrCl4 gas instead; O 1s at 539.9 eV in H2O gas (as given by Ozaki et al., 2016). ", "known_errors": "Our lab check was on OH, water and small molecules on oxides, half of them on TiO₂. r²SCAN missed 14 measured shifts between two lines of one element in one sample by 0.30 eV on average, or 11% of their mean size (HSE06 by 0.31 eV and PBEsol by 0.29 eV), and by 1.1 at most, and had the right sign in 14 of the 14 of 0.2 eV or more. It missed 4 distances between lines of unlike elements by 0.34 eV on average, or 0.16% (HSE06 by 0.26 eV and PBEsol by 0.53 eV), and by 0.5 at most. That met our own marks. It had no case like this one, with such a species on this sort of substrate, so these values' errors may be larger. A transition metal's own line in a compound is less sure: r²SCAN missed 6 measured shifts of Ti, Cr, Fe and Co between gases by 0.45 eV on average, or 18% (HSE06 by 0.30 eV). The scale of Hf and Zr is set in a metallic crystal, and carries over to other materials less well. On such scales r²SCAN's binding energies of gases were off from measurements by -0.1 to +0.1 eV for Sn, -1.2 to -0.3 eV for Ti, -1.1 to -0.3 eV for Cr, +0.3 to +0.4 eV for Fe and +0.2 to +0.9 eV for Co (at most 0.3%), and no other element was tested. A distance between such a line and another element's has that error too, and shifts between like compounds should be surer. On the molecules by which we chose the PAW files, r²SCAN's shifts differed on average from those of all-electron PySCF, whose whole core relaxes, by 0.04 eV for Hf (2%; 3 molecules; 0.25 eV in the final-state part alone), 0.04 eV for N (1%; 8 molecules; 0.02 eV in the final-state part alone), 0.05 eV for C (1%; 10 molecules; 0.03 eV in the final-state part alone), 0.05 eV for Zr (2%; 4 molecules; 0.05 eV in the final-state part alone) and 0.03 eV for O (2%; 8 molecules; 0.05 eV in the final-state part alone). In tests on a few insulators and semiconductors, a line moved by 0.03 eV on average and 0.16 at most with the holes twice as far apart, at the same coverage (21 holes, in PBEsol); by 0.03 eV on average and 0.10 at most with a thicker slab (9 holes, in PBEsol); by 0.01 eV on average and 0.08 at most with a finer k-mesh (15 holes, in PBEsol); by 0.03 eV on average and 0.13 at most with a cutoff of 600 eV and exact projectors (9 holes, in r²SCAN). Between our thin slabs of one compound, the distance of the substrate's own lines from each other varies by up to about 0.4 eV (0.7 in SrTiO₃). No shift of a surface species from a free molecule was checked against measurements, and such a one also has the error of the face's vacuum level. The lines are for this coverage, and include the field of the species in the other cells. In three PBEsol tests outside metals, a quarter of the coverage moved a line by 0.14 to 0.37 eV, or 14 to 27% of the species' change to the vacuum level. A line also depends on its structure: bonds 0.02 Å shorter moved one molecule's Hf 4f by 0.22 eV.", "substrate": {"about": "Its own lines are of a hole on one atom near the clean slab's middle, which is only 5 Å under its outermost atoms, moved by their initial-state shifts to the mean of that element's atoms there.", "binding_energy_eV": {"Zr 3d5/2": {"r²SCAN": 186.1, "HSE06": 186.12, "PBEsol": 185.78}, "O 1s": {"r²SCAN": 534.66, "HSE06": 534.63, "PBEsol": 534.83}}, "standard_deviation_of_those_atoms'_levels_in_r²SCAN_eV": {"Zr": 0.05, "O": 0.22}, "electronic_permittivity_in_the_slab's_middle_in_r²SCAN": 4.9, "change_of_the_vacuum_level_from_the_clean_face's_in_r²SCAN_eV": -0.28}, "lines": [{"line": "Hf 4f7/2", "atom": "Hf1", "which_is": "Hf in Hf(NMe2)4, bonded to 4 N, and to 2 O of the surface", "atoms_like_it_with_itself": 1, "bond_lengths_ang": {"N": [2.06, 2.17, 2.24, 2.32], "surface O": [2.16, 2.23]}, "height_over_the_clean_face's_outermost_heavy_atom_ang": 1.4, "binding_energy_eV": {"r²SCAN": 20.46, "HSE06": 20.45, "PBEsol": 20.14}, "shifts": [{"from": "free Hf(NMe2)4's Hf bonded to 4 N", "eV": {"r²SCAN": 0.26, "HSE06": 0.26, "PBEsol": 0.22}, "initial-state_part_in_r²SCAN_eV": 1.31, "final-state_part_in_r²SCAN_eV": -1.05}], "in_r²SCAN": {"bader_charge_without_and_with_the_hole_e": [2.47, 2.48], "species'_gain_of_bader_electrons_with_the_hole": 0.29, "correction_for_the_hole's_images_already_included_eV": 2.77}}, {"line": "N 1s", "atom": "N2", "which_is": "N in Hf(NMe2)4, bonded to 2 C and Hf, and to Zr of the surface", "atoms_like_it_with_itself": 2, "bond_lengths_ang": {"C": [1.47, 1.47], "Hf": [2.32], "surface Zr": [2.43]}, "height_over_the_clean_face's_outermost_heavy_atom_ang": 1.3, "binding_energy_eV": {"r²SCAN": 402.41, "HSE06": 402.48, "PBEsol": 402.6}, "shifts": [{"from": "free Hf(NMe2)4's N bonded to 2 C and Hf", "eV": {"r²SCAN": -0.55, "HSE06": -0.52, "PBEsol": -0.53}, "initial-state_part_in_r²SCAN_eV": 0.65, "final-state_part_in_r²SCAN_eV": -1.2}], "in_r²SCAN": {"bader_charge_without_and_with_the_hole_e": [-1.28, -1.2], "species'_gain_of_bader_electrons_with_the_hole": 0.21, "correction_for_the_hole's_images_already_included_eV": 2.71}}, {"line": "C 1s", "atom": "C3", "which_is": "C in Hf(NMe2)4, bonded to 3 H and N", "atoms_like_it_with_itself": 8, "bond_lengths_ang": {"H": [1.09, 1.1, 1.1], "N": [1.46]}, "height_over_the_clean_face's_outermost_heavy_atom_ang": 1.6, "binding_energy_eV": {"r²SCAN": 289.85, "HSE06": 289.87, "PBEsol": 289.82}, "shifts": [{"from": "free Hf(NMe2)4's C bonded to 3 H and N (the mean of 8 such atoms, at 290.92 eV in r²SCAN, which lie from 290.85 to 290.98)", "eV": {"r²SCAN": -1.07, "HSE06": -1.07, "PBEsol": -1.07}, "initial-state_part_in_r²SCAN_eV": 0.18, "final-state_part_in_r²SCAN_eV": -1.25}], "in_r²SCAN": {"bader_charge_without_and_with_the_hole_e": [0.34, -0.77], "species'_gain_of_bader_electrons_with_the_hole": 0.15, "range_of_the_like_atoms'_initial-state_shifts_from_this_one_eV": [-0.2, 0.39], "correction_for_the_hole's_images_already_included_eV": 2.72}}, {"line": "N 1s", "atom": "N4", "which_is": "N in Hf(NMe2)4, bonded to 2 C and Hf", "atoms_like_it_with_itself": 2, "bond_lengths_ang": {"C": [1.44, 1.45], "Hf": [2.06]}, "height_over_the_clean_face's_outermost_heavy_atom_ang": 3.4, "binding_energy_eV": {"r²SCAN": 402.19, "HSE06": 402.2, "PBEsol": 402.39}, "shifts": [{"from": "free Hf(NMe2)4's N bonded to 2 C and Hf", "eV": {"r²SCAN": -0.77, "HSE06": -0.8, "PBEsol": -0.74}, "initial-state_part_in_r²SCAN_eV": 0.15, "final-state_part_in_r²SCAN_eV": -0.92}], "in_r²SCAN": {"bader_charge_without_and_with_the_hole_e": [-1.28, -1.2], "species'_gain_of_bader_electrons_with_the_hole": 0.2, "range_of_the_like_atoms'_initial-state_shifts_from_this_one_eV": [0.0, 0.29], "correction_for_the_hole's_images_already_included_eV": 2.94}}, {"line": "Zr 3d5/2", "atom": "Zr5", "which_is": "surface Zr bonded to 6 O, and to N of the species", "atoms_like_it_with_itself": 1, "bond_lengths_ang": {"O": [2.07, 2.09, 2.12, 2.2, 2.22, 2.3], "species N": [2.42]}, "height_over_the_clean_face's_outermost_heavy_atom_ang": -1.4, "binding_energy_eV": {"r²SCAN": 186.02, "HSE06": 186.06, "PBEsol": 185.7}, "shifts": [{"from": "the substrate's own line", "eV": {"r²SCAN": -0.08, "HSE06": -0.07, "PBEsol": -0.08}, "initial-state_part_in_r²SCAN_eV": -0.05, "final-state_part_in_r²SCAN_eV": -0.03}], "in_r²SCAN": {"bader_charge_without_and_with_the_hole_e": [2.65, 2.67], "correction_for_the_hole's_images_already_included_eV": 2.46}}, {"line": "Zr 3d5/2", "atom": "Zr6", "which_is": "surface Zr bonded to 6 O, and to N of the species", "atoms_like_it_with_itself": 1, "bond_lengths_ang": {"O": [2.11, 2.13, 2.14, 2.22, 2.23, 2.29], "species N": [2.43]}, "height_over_the_clean_face's_outermost_heavy_atom_ang": -1.1, "binding_energy_eV": {"r²SCAN": 186.33, "HSE06": 186.4, "PBEsol": 185.99}, "shifts": [{"from": "the substrate's own line", "eV": {"r²SCAN": 0.23, "HSE06": 0.27, "PBEsol": 0.21}, "initial-state_part_in_r²SCAN_eV": 0.32, "final-state_part_in_r²SCAN_eV": -0.09}], "in_r²SCAN": {"bader_charge_without_and_with_the_hole_e": [2.66, 2.66], "correction_for_the_hole's_images_already_included_eV": 2.5}}, {"line": "O 1s", "atom": "O7", "which_is": "surface O bonded to 3 Zr, and to Hf of the species", "atoms_like_it_with_itself": 1, "bond_lengths_ang": {"Zr": [2.2, 2.29, 2.3], "species Hf": [2.23]}, "height_over_the_clean_face's_outermost_heavy_atom_ang": -0.8, "binding_energy_eV": {"r²SCAN": 534.63, "HSE06": 534.65, "PBEsol": 534.78}, "shifts": [{"from": "the substrate's own line", "eV": {"r²SCAN": -0.03, "HSE06": 0.01, "PBEsol": -0.05}, "initial-state_part_in_r²SCAN_eV": 0.03, "final-state_part_in_r²SCAN_eV": -0.06}], "in_r²SCAN": {"bader_charge_without_and_with_the_hole_e": [-1.36, -0.84], "correction_for_the_hole's_images_already_included_eV": 2.53}}, {"line": "O 1s", "atom": "O8", "which_is": "surface O bonded to H and Zr, and to Hf of the species", "atoms_like_it_with_itself": 1, "bond_lengths_ang": {"H": [0.96], "Zr": [2.17], "species Hf": [2.16]}, "height_over_the_clean_face's_outermost_heavy_atom_ang": 0.2, "binding_energy_eV": {"r²SCAN": 536.35, "HSE06": 536.33, "PBEsol": 536.36}, "shifts": [{"from": "the substrate's own line", "eV": {"r²SCAN": 1.69, "HSE06": 1.7, "PBEsol": 1.53}, "initial-state_part_in_r²SCAN_eV": 0.74, "final-state_part_in_r²SCAN_eV": 0.95}], "in_r²SCAN": {"bader_charge_without_and_with_the_hole_e": [-1.31, -0.83], "correction_for_the_hole's_images_already_included_eV": 2.61}}], "agreement_of_the_functionals": {"shifts_whose_sign_they_agree_on": 6, "shifts_whose_sign_they_disagree_on": 0, "other_shifts_within_0.1_eV_of_zero_in_one_or_more": 2, "their_mean_span": "0.06 eV, or 10% of the shifts' mean size"}, "clean_face's_top_atoms'_binding_energies_in_r²SCAN_eV": ["O bonded to H and 2 Zr, 0.0 Å deep: 535.68", "O bonded to H and 2 Zr, 0.3 Å deep: 536.22", "Zr bonded to 7 O, 1.2 Å deep: 186.55", "O bonded to 3 Zr, 1.2 Å deep: 534.07", "Zr bonded to 6 O, 1.7 Å deep: 185.88", "O bonded to 4 Zr, 2.6 Å deep: 534.58", "Zr bonded to 7 O, 2.0 Å deep: 186.24", "O bonded to 3 Zr, 1.8 Å deep: 534.34", "O bonded to 3 Zr, 2.8 Å deep: 534.17"], "structure": {"about": "In Å, with z along the outward normal. The atoms with lines are numbered, and the rest of the species and the slab's nearest atoms follow.", "cell_ang": [[11.97, 0.0, 0.0], [-4.981, 11.115, 0.0], [0.0, 0.0, 26.0]], "atoms": ["Hf1 0.00 0.00 0.00", "N2 1.20 1.98 -0.09", "C3 0.77 -3.15 0.29", "N4 0.37 -0.06 2.02", "Zr5 1.09 -2.00 -2.80", "Zr6 1.58 2.06 -2.50", "O7 0.56 0.04 -2.16", "O8 -1.28 1.34 -1.12", "C -2.03 -1.89 1.40", "N -1.95 -0.88 0.34", "C -3.25 -0.21 0.35", "H -2.44 -1.47 2.33", "H -2.70 -2.72 1.11", "H -1.06 -2.31 1.64", "H -4.07 -0.94 0.23", "H -3.35 0.51 -0.45", "H -3.44 0.29 1.32", "C 2.51 -1.60 -0.01", "N 1.11 -1.90 -0.38", "H 2.87 -0.73 -0.56", "H 2.63 -1.42 1.06", "H 3.15 -2.45 -0.26", "H -0.26 -3.45 0.06", "H 0.89 -3.09 1.38", "H 1.43 -3.96 -0.06", "C 0.50 3.19 0.38", "C 2.40 1.91 0.75", "H -0.44 3.34 -0.13", "H 1.11 4.09 0.21", "H 0.33 3.14 1.46", "H 2.93 0.96 0.64", "H 3.10 2.73 0.52", "H 2.13 2.00 1.81", "C -0.60 0.88 2.55", "C 1.08 -0.69 3.10", "H -1.18 1.37 1.75", "H -1.33 0.40 3.22", "H -0.12 1.70 3.12", "H 1.78 -1.44 2.74", "H 1.66 0.04 3.70", "H 0.39 -1.19 3.80", "H -1.96 1.93 -0.79", "H -2.55 -2.04 -1.07", "O -0.19 -3.57 -2.35", "H 3.90 1.55 -1.09", "O 3.07 -1.39 -3.06", "O 2.57 1.19 -4.15", "O 1.06 -2.38 -4.88", "O 3.01 3.64 -2.52", "H 4.86 -1.34 -0.98", "O 0.49 3.89 -2.30", "Zr -1.48 0.51 -3.11", "O 3.38 1.03 -1.71", "O 2.35 -3.80 -2.51", "O -0.17 2.03 -3.88", "O -0.99 -1.47 -3.64", "O -3.40 -0.08 -2.73", "O 5.26 -2.13 -1.37", "H -1.68 -5.11 -0.97", "H 3.04 -5.80 -1.11", "O -2.63 2.34 -3.22", "O -3.07 -2.64 -1.66", "O 2.53 -6.45 -1.62", "O -1.20 -5.85 -1.35", "Zr 0.80 -5.44 -2.62"]}, "run_times": ["the ground state of a slab in VASP, in PBEsol and then r²SCAN and then HSE06, with its answer to a field (163 atoms): 6,490 s on 16 vCPUs (AMD EPYC).", "a core hole of a slab in VASP, in PBEsol and then r²SCAN and then HSE06, 8 runs (163 atoms): 2,304 to 3,985 s each on 16 vCPUs (AMD EPYC, Intel Xeon)."]}